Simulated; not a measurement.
{"property": "formation energy and charge levels of a defect in a 2D semiconductor or insulator", "host": "monolayer GaS (GaSe type)", "formula": "GaS", "defect": "an adatom of K", "symbol": "K_ad", "series": ["Adatoms on monolayer GaS, with what is put in changing", "Monolayers with K as an adatom, with the host changing"], "method": "Plane-wave PAW DFT in our DFT code, on a free-standing monolayer that repeats only in its plane, with no symmetry and no vibrations. r²SCAN+rVV10 made 84 rough relaxations in a cell of 48 sites at one k-point, from different sites, remade bonds, random moves and net spins, and from the lowest neutral shapes among 120 relaxations in the learned potential PET-MAD and in another. r²SCAN+rVV10 relaxed the lowest few at each charge in the main cell of 144 sites at Γ, and HSE06, which has no dispersion here, relaxed the lowest few of those, and each charge's shape at the next. r²SCAN+rVV10 also tried HSE06's lowest. rev-vdW-DF2 relaxed only r²SCAN+rVV10's lowest, or failing that HSE06's. Each of these three functionals has its own lattice, which is held. Forces were brought under 0.025 eV/Å. The charges from −2 to +2 were tried. The screened hybrid is a single point on HSE06's structure. It is r²SCAN with a share of exact exchange that follows the sheet's calculated screening, from 15% at short range to 100% at long range. Spin–orbit coupling is only in the values that name it, which are single points with any moment along the normal. Each listed charge's lowest state in the main cell was tested by our DFT code's search for lower electronic states. A charged cell is corrected to a lone defect by our own form of the dielectric-slab correction (after Komsa and others, Phys. Rev. X 4, 031044), with r²SCAN+rVV10's static polarisabilities and the far atoms' potentials.", "lab_check_and_known_error": "This kind missed its lab check for levels, sites and ionisation energies, and passed it for the type of doping. The levels were measured by tunnelling in Mo and W dichalcogenides on substrates, while these sheets are free, and are themselves uncertain by 0.1 to 0.35 eV. With spin–orbit shifts added, HSE06's one-electron levels missed 21 measured depths by 0.30 eV on average (14% of the gap, against a mark of 10%), mostly by being shallower, and ordered 87% of clearly different pairs rightly. Its charge transition levels missed 12 by 0.29 eV (15%), the screened hybrid's by 0.27 (14%), and both ordered only 55% rightly. HSE06 had the measured type of doping in 24 of 26 cases, and the site, shape or spin in 10 of 14, some of them measured on thicker crystals, and two hosts' ionisation energies missed by 3% on average. Before doubtful measurements were set aside those were 25 of 29, 10 of 15 and, for three hosts, 6%. No formation energy was checked against a measurement. In r²SCAN+rVV10, and mostly in Mo and W dichalcogenides, a cell about twice as large moved formation energies and levels by 0.02 eV on average (under 1% of the mean energy or gap), though a shallow carrier's can move by 0.2. In that functional VASP repeated 49 formation energies to 0.02 eV on average (0.7% of their mean size), and 99 levels to under 0.01 eV (0.3% of the gap). In 59 cases from across this kind, a search with three times the starts found an HSE06 state that was over 0.1 eV lower (4% of a typical gap) at 10 of 195 charges, by up to 0.85 eV, though at none in a Mo or W dichalcogenide.", "definitions": "A defect counts as named while its guests stay near their sites and no other atom leaves its own by most of a bond. Other defects of the same atoms, such as swaps, weren't searched in full. Charge transition levels are thermodynamic, between the lowest shapes and spins found at each charge, and include the weakly screened energy of charging a sheet in vacuum. Of the band gaps, only the screened hybrid's and G₀W₀'s have that energy too, so a level just beyond another method's edge (a negative depth) can be inside a free sheet's gap. The screened hybrid's depths can be a few tenths of an eV too large, as its gap is mostly wider than G₀W₀'s and lacks spin–orbit coupling. A substrate or a dielectric would narrow the gap, and make donors and acceptors shallower. A carrier spreads over the cell if its mean weight on the outer half of the atoms is over 60% of that on all. A charge that is only such a carrier isn't counted, and a method that doesn't hold a charge has no value for its levels. A defect that is positive at mid-gap acts as a donor, and one that is negative as an acceptor, while a neutral one may still be a deep trap. There two charges are given where a level lies within 0.1 eV, and a neutral defect's spread carrier counts as given up. The screening length is 2π times the in-plane polarisability. One-electron levels are Kohn–Sham eigenvalues above that method's valence band, aligned by the far atoms with no charge correction. They're among the ten bands on either side of the last filled one, less those that spread over the cell. Without spin or spin–orbit coupling each holds two electrons. HSE06's solid reservoirs have r²SCAN+rVV10's cells, which are scaled to its own minimum unless they hold layers, chains or molecules. In a limit that is rich in one of the host's elements, the monolayer sets the other's, and no further compound is considered. A method in which the monolayer is unstable against its elements has no such limits. Heights count from the bent sheet, and nearest atoms are in Å from the defect's middle, with z along the normal. Moments are Hirshfeld's. A small v is a vacancy.", "notes": ["K_ad(0) is counted, in r²SCAN+rVV10 and the runs that start from it, with another shape. There: One K lies 2.38 Å beyond the sheet's outer plane of atoms, in a hollow, with 3 S at 3.17 Å.", "At the charge +2, r²SCAN+rVV10 didn't hold a further hole at the defect.", "At the charge -2, r²SCAN+rVV10 didn't hold a further electron at the defect."], "host_values": {"lattice_constants_Å": {"HSE06": [3.598], "r²SCAN+rVV10": [3.577], "rev-vdW-DF2": [3.61]}, "bonds_in_HSE06_Å": {"Ga–S": [2.33], "Ga–Ga": [2.46]}, "band_gap_eV": {"HSE06": 3.24, "screened hybrid": 4.29, "r²SCAN+rVV10": 2.81, "rev-vdW-DF2": 2.43, "r²SCAN+rVV10 with spin–orbit coupling": 2.8, "G₀W₀ from r²SCAN, on HSE06's structure": 4.25}, "valence_band_from_the_vacuum_eV": {"HSE06": -6.78, "screened hybrid": -7.34, "r²SCAN+rVV10": -6.49, "rev-vdW-DF2": -6.45, "r²SCAN+rVV10 with spin–orbit coupling": -6.49}, "static_screening_length_in_r²SCAN+rVV10_Å": 32.8, "carriers_trapped_by_the_perfect_sheet": {"about": "In the same cells and methods, the sheet with no defect was searched for a pair of holes or of electrons that traps itself, from joined atoms and broken bonds, and in HSE06 for a single carrier, from a few distortions. A positive depth means that they are lower trapped than in the band, and a negative one that the state is metastable. No barrier to trapping was calculated, and none of this was checked against a measurement.", "states": [{"carriers": "two electrons", "structure_in_HSE06": "Of the host's atoms, these have drawn together: Ga–Ga from 4.36 to 2.71 Å. Of the host's atoms, these have drawn apart: Ga–S from 2.33 to 3.26 Å and Ga–S from 2.33 to 3.27 Å.", "transition": "(0/-2)", "below_the_conduction_band_eV": {"HSE06": -0.64, "screened hybrid": -0.13, "r²SCAN+rVV10": -0.77}}, {"carriers": "a hole", "structure_in_HSE06": "No bond is made or broken. The largest moment is 0.12 μB, on Ga.", "transition": "(+1/0)", "above_the_valence_band_eV": {"HSE06": -0.27, "screened hybrid": 0.25}}, {"carriers": "two holes", "structure_in_HSE06": "Of the host's atoms, these have drawn apart: Ga–Ga from 2.46 to 4.32 Å.", "transition": "(+2/0)", "above_the_valence_band_eV": {"HSE06": -0.43, "screened hybrid": 0.01, "r²SCAN+rVV10": -0.83}}]}, "formation_energy_eV_per_formula_unit": {"HSE06": -1.55, "r²SCAN+rVV10": -1.46, "rev-vdW-DF2": -1.28}}, "formation_energy_when_neutral_eV": {"caution": "Some of these results are doubtful; see the notes after them.", "from bcc K": {"HSE06": -0.19, "r²SCAN+rVV10": -0.45, "rev-vdW-DF2": -0.52}, "notes_on_the_results": {"caution": ["In r²SCAN+rVV10 and rev-vdW-DF2 a carrier spreads over the cell, unlike in HSE06. At the charge 0, r²SCAN+rVV10 has another shape or spin than HSE06, and rev-vdW-DF2 starts from that."]}}, "energy_released_as_the_free_neutral_atom_joins_the_sheet_eV": {"HSE06": 1.03, "r²SCAN+rVV10": 1.36, "rev-vdW-DF2": 1.35}, "charge_with_the_Fermi_level_at_mid_gap": {"HSE06": "+1", "screened hybrid": "+1", "r²SCAN+rVV10": "+1", "rev-vdW-DF2": "+1"}, "charges_stable_within_the_gap": {"HSE06": [1, 0, -1], "screened hybrid": [1, 0, -1]}, "charge_transition_levels": [{"transition": "(+1/0)", "caution": "Some of these results are doubtful; see the notes after them.", "from_the_vacuum_eV": {"HSE06": -4.0, "screened hybrid": -4.02, "r²SCAN+rVV10": -4.09, "rev-vdW-DF2": -4.41, "r²SCAN+rVV10 with spin–orbit coupling": -4.09}, "above_the_valence_band_eV": {"HSE06": 2.78, "screened hybrid": 3.32, "r²SCAN+rVV10": 2.41, "rev-vdW-DF2": 2.04, "r²SCAN+rVV10 with spin–orbit coupling": 2.4}, "below_the_conduction_band_eV": {"HSE06": 0.46, "screened hybrid": 0.97, "r²SCAN+rVV10": 0.4, "rev-vdW-DF2": 0.39, "r²SCAN+rVV10 with spin–orbit coupling": 0.4}, "notes_on_the_results": {"caution": ["In r²SCAN+rVV10, rev-vdW-DF2 and r²SCAN+rVV10 with spin–orbit coupling a carrier spreads over the cell, unlike in HSE06. At the charge 0, r²SCAN+rVV10 has another shape or spin than HSE06, and rev-vdW-DF2 starts from that."]}}, {"transition": "(0/-1)", "caution": "Some of these results are doubtful; see the notes after them.", "from_the_vacuum_eV": {"HSE06": -3.81, "screened hybrid": -3.85, "r²SCAN+rVV10": -3.78, "rev-vdW-DF2": -3.98, "r²SCAN+rVV10 with spin–orbit coupling": -3.78}, "above_the_valence_band_eV": {"HSE06": 2.96, "screened hybrid": 3.48, "r²SCAN+rVV10": 2.71, "rev-vdW-DF2": 2.46, "r²SCAN+rVV10 with spin–orbit coupling": 2.71}, "below_the_conduction_band_eV": {"HSE06": 0.27, "screened hybrid": 0.81, "r²SCAN+rVV10": 0.09, "rev-vdW-DF2": -0.03, "r²SCAN+rVV10 with spin–orbit coupling": 0.09}, "notes_on_the_results": {"caution": ["In r²SCAN+rVV10, rev-vdW-DF2 and r²SCAN+rVV10 with spin–orbit coupling a carrier spreads over the cell, unlike in HSE06. At the charge 0, r²SCAN+rVV10 has another shape or spin than HSE06, and rev-vdW-DF2 starts from that."]}}], "agreement_of_the_methods": "HSE06, r²SCAN+rVV10 and rev-vdW-DF2 agree on the sign of the formation energy from the elements, and span 0.33 eV, or 63% of the largest. HSE06, screened hybrid, r²SCAN+rVV10 and rev-vdW-DF2 agree on its charge at mid-gap. From the vacuum, the 4 functionals' (+1/0) levels span 0.41 eV, or 13% of HSE06's gap. From the vacuum, the 4 functionals' (0/-1) levels span 0.20 eV, or 6% of HSE06's gap.", "states": [{"charge": 1, "method": "HSE06", "net_spin_μB": 0, "structure": "One K lies 2.54 Å beyond the sheet's outer plane of atoms, in a hollow, with 3 S at 3.28 Å.", "Bader_charges_e": ["K +0.92"], "one_electron_levels_in_the_gap_eV": {"HSE06": [], "r²SCAN+rVV10 with spin–orbit coupling": []}, "charge_correction_eV": 1.05, "nearest_atoms": ["K 0.00 0.00 4.80", "S 1.79 1.03 2.24", "S 0.00 -2.06 2.24", "S -1.79 1.03 2.24", "Ga 1.82 -1.05 1.16", "Ga 0.00 2.11 1.16", "Ga -1.83 -1.05 1.16"], "next_states_found": [{"higher_by_eV": {"HSE06": 0.01}, "net_spin_μB": 0, "structure": "One K lies 2.56 Å beyond the sheet's outer plane of atoms, in line with a site of Ga along the normal, with 3 S at 3.30 Å and 1 Ga at 3.72 Å."}]}, {"charge": 0, "method": "HSE06", "net_spin_μB": 1, "structure": "One K lies 2.42 Å beyond the sheet's outer plane of atoms, in line with a site of Ga along the normal, with 3 S at 3.12 and 3.20 (×2) Å and 1 Ga at 3.69 Å.", "largest_moments_μB": ["Ga 0.17", "Ga 0.10", "Ga 0.07", "Ga 0.07", "S 0.06", "Ga 0.05", "Ga 0.05"], "Bader_charges_e": ["K +0.90"], "one_electron_levels_in_the_gap_eV": {"HSE06": ["2.64: up, filled, 62% on Ga, 38% on S"], "r²SCAN+rVV10 with spin–orbit coupling": []}, "nearest_atoms": ["K 0.00 0.00 4.66", "S -1.61 -0.93 2.15", "S 1.92 -1.03 2.31", "S 0.07 2.18 2.31", "Ga 0.39 0.23 1.00"], "next_states_found": [{"higher_by_eV": {"HSE06": 0.01}, "net_spin_μB": 1, "structure": "One K lies 2.40 Å beyond the sheet's outer plane of atoms, in a hollow, with 3 S at 3.17 and 3.19 (×2) Å."}, {"higher_by_eV": {"HSE06": 0.01}, "net_spin_μB": 1, "structure": "One K lies 2.37 Å beyond the sheet's outer plane of atoms, in a hollow, with 3 S at 3.12 and 3.21 (×2) Å."}]}, {"charge": -1, "method": "HSE06", "net_spin_μB": 0, "structure": "One Ga lies 0.50 Å inwards and 1.10 Å sideways from a site of Ga, with 3 Ga at 2.41 and 2.80 (×2) Å and 2 S at 2.47 Å. From it, that site's other neighbours are 1 S at 3.68 Å. One K lies 2.18 Å beyond the sheet's outer plane of atoms, in line with a site of Ga along the normal, with 3 S at 2.98 and 3.08 (×2) Å.", "Bader_charges_e": ["Ga +0.39", "K +0.88"], "one_electron_levels_in_the_gap_eV": {"HSE06": ["0.05: filled, 64% on S, 36% on Ga", "0.08: filled, 65% on S, 34% on Ga", "1.96: filled, 63% on Ga, 37% on S"], "r²SCAN+rVV10 with spin–orbit coupling": ["0.04 (×2): filled", "0.09 (×2): filled", "1.80 (×2): filled"]}, "charge_correction_eV": 0.57, "nearest_atoms": ["Ga -0.67 0.38 0.73", "K 0.37 -0.22 4.47", "Ga 0.45 -0.26 -1.31", "S 0.29 2.00 2.33", "S -1.59 -1.25 2.33", "S 2.20 -1.27 2.35", "Ga -3.37 -0.14 1.26", "Ga -1.56 2.99 1.26", "Ga -1.48 2.90 -1.18", "Ga -3.25 -0.16 -1.18", "S -3.37 1.95 2.35", "Ga 2.11 -3.21 1.22", "Ga 3.84 -0.22 1.22", "S 0.29 1.93 -2.34", "S -1.53 -1.22 -2.34", "Ga 2.07 2.94 1.22", "Ga -1.51 -3.27 1.22"]}], "lowest_neutral_shapes_of_the_search": [{"method": "r²SCAN+rVV10, roughly, in the small cell", "above_the_lowest_eV": 0.0, "net_spin_μB": 1, "structure": "One K lies 2.27 Å beyond the sheet's outer plane of atoms, in a hollow, with 3 S at 3.09 and 3.13 (×2) Å."}, {"method": "r²SCAN+rVV10, roughly, in the small cell", "above_the_lowest_eV": 0.02, "net_spin_μB": 1, "structure": "One K lies 2.34 Å beyond the sheet's outer plane of atoms, in line with a site of Ga along the normal, with 3 S at 3.06 and 3.13 (×2) Å and 1 Ga at 3.65 Å."}, {"method": "r²SCAN+rVV10, roughly, in the small cell", "above_the_lowest_eV": 0.05, "net_spin_μB": 1, "structure": "One K lies 2.33 Å beyond the sheet's outer plane of atoms, in a hollow, with 3 S at 3.11 Å."}], "run_times": ["r²SCAN+rVV10 single point in our DFT code (48 atoms): 14 s on 4 vCPUs (AMD EPYC).", "r²SCAN+rVV10 rough relaxations of the search, up to eight in turn, in our DFT code, 16 runs (49 atoms): 39 to 7,056 s each on 4 vCPUs (AMD EPYC, Intel Xeon).", "relaxations with a learned potential, and not DFT (49 atoms): 3 s on one shared H100.", "relaxations with the learned potential PET-MAD, and not DFT (49 atoms): 103 s on 16 vCPUs (AMD EPYC).", "r²SCAN+rVV10 single point in our DFT code, 5 runs (144 to 145 atoms): 38 to 283 s each on 16 vCPUs (AMD EPYC, Intel Xeon).", "r²SCAN+rVV10 relaxation in our DFT code, 12 runs (145 atoms): 96 to 3,250 s each on 16 vCPUs (AMD EPYC, Intel Xeon).", "HSE06 single point in our DFT code (144 atoms): 14 s on one H200.", "HSE06 relaxation in our DFT code, 9 runs (145 atoms): 12 to 33 s each on one H100.", "HSE06 search for a lower electronic state in our DFT code, 5 runs (145 atoms): 31 to 45 s each on one H100.", "r²SCAN+rVV10 search for a lower electronic state in our DFT code, 5 runs (145 atoms): 168 to 687 s each on 16 vCPUs (AMD EPYC, Intel Xeon).", "screened hybrid single point in our DFT code (144 atoms): 35 s on one H200.", "screened hybrid single point with a search for a lower electronic state in our DFT code, 3 runs (145 atoms): 44 to 122 s each on one H100.", "rev-vdW-DF2 single point in our DFT code (144 atoms): 43 s on 16 vCPUs (AMD EPYC).", "rev-vdW-DF2 relaxation with a search for a lower electronic state in our DFT code, 3 runs (145 atoms): 99 to 603 s each on 16 vCPUs (Intel Xeon).", "r²SCAN+rVV10 spin–orbit single point in our DFT code (144 atoms): 12 s on one H200.", "r²SCAN+rVV10 spin–orbit single point with a search for a lower electronic state in our DFT code, 3 runs (145 atoms): 14 to 34 s each on one H100."]}